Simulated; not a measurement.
{"formula": "Cs3K2PuF9", "space_group": "P-3m1", "property": "relaxed structure and formation energy", "method": {"name": "r²SCAN+U (U = 1 eV on Pu)", "program": "dft", "known_error": "On 18 oxides and halides of Np and Pu in our tests, each left out of the fit of its elements' energies, it missed measured formation enthalpies by 0.04 eV per atom on average, but, partly against estimated enthalpies, it put some halides 0.05 to 0.27 too low."}, "notes": ["A learned potential took the relaxation's first steps, and DFT finished it. No distortion of lower symmetry was looked for, except any that an order of spins or orbitals brings, so the crystal may be unstable against one.", "The values with spin–orbit coupling rest on a further run, with no atom moved and the spins started along c. All the others leave it out.", "The hull is built from a list of measured and predicted phases of these elements, in the same method. Most of those were relaxed by a learned potential and then loosely by DFT, which in a few left the potential's cell as it was.", "The energies of the metals with a U, and of O₂, F₂ and Cl₂, each have a shift that is fitted to measured formation enthalpies.", "The density takes Pu's mass number as 244.", "A label such as Cs1 counts that element's sites, in the structure's order.", "The formation energy is relative to bcc Cs, bcc K, Pu's fitted energy and F₂'s fitted energy.", "Our list of phases has no other structure of this formula, so none was compared.", "The moments on plutonium are the spins alone, without the orbital moment, which opposes the spin and is usually as large or larger. The real moments on plutonium, and their order, may be quite different, or they may vanish.", "Plutonium has no stable isotope, so this crystal is radioactive.", "The formation energy isn't corrected for spin–orbit coupling.", "In our tests on NpO₂ and PuO₂, the gap in r²SCAN+U was 0.9 to 1.4 eV too narrow (against the measured gaps in McCleskey et al., J. Appl. Phys. 113, 013515, 2013).", "r²SCAN+U can choose the wrong magnetic order, or give one to a crystal that really has none."], "caution": "Some of these results are doubtful; see the notes after them.", "values": {"formation_energy_eV_per_atom": -3.273, "energy_above_hull_meV_per_atom": 39, "band_gap_eV": 2.23, "gap_is_direct": true, "least_direct_gap_eV": 2.23, "density_g_per_cm3": 4.3, "volume_Å3_per_atom": 22.98, "magnetic_order": "ferromagnetic", "kind_of_order_is_decided_in_this_method": false, "net_moment_μB_per_formula_unit": 4.0, "band_gap_with_spin_orbit_eV": 2.31, "dimensions_of_bonding": 3, "is_polar": false, "nearest_neighbours_Å": {"Pu–F": 2.16, "K–F": 2.52, "Cs–F": 2.86}, "neighbours": {"Cs1": "12 F (6 at 3.39 and 6 at 3.44 Å) [CsF₁₂ cuboctahedron]", "Cs2": "9 F (3 at 2.86 and 6 at 3.52 Å) [3 more F at 4.21 Å]", "K": "6 F (3 at 2.52 and 3 at 2.63 Å) [KF₆ octahedron, angles 85 to 94°]", "Pu": "6 F at 2.16 Å [PuF₆ octahedron, angles 86 to 94°]", "F1": "2 K at 2.52 Å (180° apart) and 4 Cs (2 at 2.86 and 2 at 3.39 Å)", "F2": "1 Pu at 2.16 Å, 1 K at 2.63 Å and 3 Cs (1 at 3.44 and 2 at 3.52 Å)"}, "shortest_distances_of_other_pairs_Å": {"Cs–K": 3.67}, "lowest_mixture_of_other_formulas": [{"formula": "Cs3PuF7", "space_group": "Cm", "share_of_atoms": 0.44, "formation_energy_eV_per_atom": -3.447, "structure_is_by_analogy": true}, {"formula": "K5PuF9", "space_group": "Cmc2_1", "share_of_atoms": 0.4, "formation_energy_eV_per_atom": -3.341, "structure_is_by_analogy": true}, {"formula": "CsF", "space_group": "Fm-3m", "share_of_atoms": 0.16, "formation_energy_eV_per_atom": -2.867, "structure_is_from": "the Materials Project"}], "energy_above_that_mixture_meV_per_atom": 39}, "structure": {"cell": {"a": 6.782, "c": 8.653}, "sites": [["Cs", "1a", 0, 0, 0], ["Cs", "2d", "1/3", "2/3", 0.2415], ["K", "2d", "1/3", "2/3", 0.8172], ["Pu", "1b", 0, 0, 0.5], ["F", "3e", 0.5, 0, 0], ["F", "6i", 0.1444, 0.8556, 0.6544]], "relaxed_in": "r²SCAN+U (U = 1 eV on Pu)", "before_relaxation": {"source": "a calculated one from the Alexandria database", "space_group": "P-3m1", "cell": {"a": 6.936, "c": 8.655}, "sites": [["Cs", "1a", 0, 0, 0], ["Cs", "2d", "1/3", "2/3", 0.2429], ["K", "2d", "1/3", "2/3", 0.8153], ["Pu", "1b", 0, 0, 0.5], ["F", "3e", 0.5, 0, 0], ["F", "6i", 0.1447, 0.8553, 0.648]]}}, "notes_on_the_results": {"notes": ["The lowest orders that were compared lie within 1 meV per magnetic atom of each other, so in this method the crystal would order only below about 10 K, if at all, unless other pairs of spins couple more strongly.", "The magnetic order is undecided, since the lowest states are too close to rank with confidence.", "Occupations of the f shells' natural orbitals, out of 1 for each spin, with U = 1 eV on Pu: Pu, majority 0.99 × 4, 0.13 × 2, 0.07 and minority 0.11 × 2, 0.09, 0.04 × 3, 0.00. These 5f orbitals are found without spin–orbit coupling, which would mix them, so the real states are combinations of them.", "The electrons with a U may settle in several states, and this is the lowest that a search found in this cell.", "The band gap is direct, at Γ. Both edges of the gap belong to the majority spin. The conduction bands are as low at A, to within 0.01 eV."]}, "run_times": {"relaxation_and_ground_state": ["The learned potential PET-OMat, first guess at the structure, which DFT may not use (15 atoms): 7 s on 4 vCPUs (AMD EPYC).", "r²SCAN+U single point, 6 runs (15 atoms, spin-polarised): from 19 s (18 k-points, light settings) to 67 s (36 k-points) on 4 vCPUs (Intel Xeon), summing to 4.2 min.", "r²SCAN+U single point, 5 runs (spin-polarised): from 22 s to 59 s (both of those: 30 atoms, 24 k-points, light settings) on 16 vCPUs (Intel Xeon), summing to 3.1 min.", "r²SCAN+U search for the lowest filling of the orbitals, 2 runs (15 atoms, 9 k-points, spin-polarised, light settings): 15 to 71 s each on 4 vCPUs (Intel Xeon).", "r²SCAN+U relaxation (15 atoms, 36 k-points, spin-polarised, 7 steps): 77 s on 16 vCPUs (Intel Xeon).", "r²SCAN+U single point with band energies, 2 runs (15 atoms, 144 k-points, spin-polarised): 30 s (bands at 10 k-points) and 42 s (bands at 24 k-points) on 16 vCPUs (Intel Xeon).", "r²SCAN+U single point with band energies (15 atoms, 18 k-points, bands at 10 k-points, spin-polarised): 77 s on 4 vCPUs (Intel Xeon).", "r²SCAN+U+SOC single point with band energies (15 atoms, 18 k-points, bands at 10 k-points): 76 s on 16 vCPUs (Intel Xeon).", "Together these used 2.3 vCPU-hours."]}}